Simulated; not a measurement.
{"formula": "MgHg4Te5", "space_group": "I-4m2", "property": "band gap", "method": {"name": "HSE06, without phonons or spin–orbit coupling, but for the values that name the coupling", "program": "dft"}, "notes": ["The change that spin–orbit coupling makes to the gap is from HSE06 made self-consistent with it.", "The gap with the coupling is the one to compare with measurement.", "In our tests on 16 gaps under 4 eV, HSE06 with the coupling was 0.2 eV narrower than measured on average, and it can be 1 eV narrower in an ionic crystal."], "caution": "Some of these results are doubtful; see the notes after them.", "values": {"band_gap_eV": 0.49, "gap_type": "direct", "valence_top_at": "Γ", "conduction_bottom_at": "Γ", "least_direct_gap_eV": 0.49, "band_gap_with_spin_orbit_eV": 0.2, "least_direct_gap_with_spin_orbit_eV": 0.2}, "structure": {"cell": {"a": 4.612, "c": 32.401}, "sites": [["Mg", "2a", 0, 0, 0], ["Hg", "4e", 0, 0, 0.1996], ["Hg", "4e", 0, 0, 0.401], ["Te", "2c", 0, 0.5, 0.25], ["Te", "4f", 0, 0.5, 0.0481], ["Te", "4f", 0, 0.5, 0.6493]], "relaxed_in": "r²SCAN+rVV10", "starting_structure": "a calculated one from the Materials Project"}, "ground_state": {"method": "r²SCAN+rVV10", "program": "dft", "energy_above_hull_meV_per_atom": 7, "band_gap_eV": 0.1, "band_gap_with_spin_orbit_eV": 0.0, "magnetic_order": "none"}, "notes_on_the_results": {"notes": ["In so narrow a gap the coupling may have inverted the bands, which this calculation doesn't check."], "on_the_method": {"known_error": "In our tests on 27 semiconductors to which it gave under 1 eV, HSE06 missed the measured gap by 0.2 eV on average."}}, "run_times": {"this_property": ["HSE06 single point with band energies, 4 runs (10 atoms): from 18 s (25 k-points, bands at 2 k-points) to 80 s (49 k-points, bands at 2 k-points) on 16 vCPUs, summing to 2.7 min.", "HSE06+SOC single point (10 atoms, 49 k-points): 94 s on 32 vCPUs (AMD EPYC).", "HSE06+SOC single point with band energies, 3 runs (10 atoms, 49 k-points, bands at 3 k-points): 7.3 to 8.1 min each on 16 vCPUs, summing to 23 min.", "Together these used 7.6 vCPU-hours."]}}